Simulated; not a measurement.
{"film": "amorphous In–Ga oxide (In:Ga = 1:1)", "defect": "one added H", "method": "Plane-wave PAW DFT in our DFT code, at the one k-point (¼, ¼, ¼) and at the film's own fixed lattice. r²SCAN found the structures, with the middle of a smooth cutoff at 330 eV in the searches and then at 540 eV. HSE06, DD-PBE0 and HISS are single points at those structures, at 510 eV. DD-PBE0 has 1/ε∞ = 0.275 of exact exchange, by the film's calculated ε∞, and HISS is a double range-separated hybrid. An even number of electrons was relaxed without spin, and then tested for a lower magnetic state in r²SCAN, but in the hybrids only at saddles with a narrow gap. \"HSE06, relaxed\" is no single point, but has each structure converged again in HSE06. At each charge DFT relaxed starting structures about the site, and for a full shell that stayed there a learned potential proposed more. The lowest form at the site was taken, which needn't be the lowest in the cell. Where hops were searched, it then settled, step by step, into any lower minimum that it reaches with its electrons kept, either over less than 0.2 eV or, if that minimum is no hop away, by a way no higher than its lowest hop. Values are for the settled form unless they say otherwise. H was searched throughout one sphere, of radius 3.5 Å about an O, so its forms lie at different places. At +1 it's a hydroxyl. At −1 it was searched as H⁻ on metal, and separately as a hydroxyl beside two electrons that metals trap within 4.2 Å of the H, and a level takes the lower of those in each method unless it says otherwise. That second search mostly began by drawing two metals together as the O between them made way. It had no learned potential, hops or settling, so how fast its form arises is unknown, and charge 0 wasn't started from it. A formation energy has the Fermi level at the conduction edge, counts O from ½O₂ and H from ½H₂ at rest, and has Kumagai and Oba's correction for a charge's images. A level (q/q′) is the Fermi level at which those charges tie. Levels are counted from the same method's conduction edge in the perfect cell, with its atoms at rest, so a negative one is in the gap and a positive one in the band. A hop moves an O or H by over 1.5 Å to another site, or changes what an H is bonded to. It keeps any trapped electrons at every minimum and saddle on its way, and in r²SCAN has a barrier back of at least 0.15 eV. Its barrier is r²SCAN's highest saddle over the start, with no zero-point energy or correction for images. Where it has several, those within 0.1 eV of that one were tested too, and some lower ones, as where its prefactor is large. Its rate adds the waiting time over any of them that lengthens the wait by a quarter or more in some method. An untested one may still be the slowest. A rate is along that one way, and counts no time in any minimum but the start. A hop's end may fall further. A single hop may be undone, so these aren't the activation energies of diffusion. Rates are from harmonic transition-state theory with quantum modes and no thermal expansion, times Skodje and Truhlar's tunnelling factor for a parabolic barrier. A prefactor is one saddle's rate divided by exp(−barrier/kT), so it includes the zero-point energy, which the barrier leaves out. Every method's rate has r²SCAN's prefactor, in which any other mode within 15 cm⁻¹ of zero counts as 15. A site that has no such form, as one that traps nothing, has no value. A hop is a site's lowest of its sort in r²SCAN, even where the defect would sooner ionise. A site has no value where none of that sort was converged, and may have none where its search suggests a lower one, so those that have one needn't be typical. Nor has it one in a method in which the hop is shallow, with a filled level at its start or a counted saddle over the conduction edge or within 0.3 eV of it. Two sites of a cell that give the same values, as where they lead to one form, count once. Each quantity is over the sites that have it in all the methods shown, and a method that lacks over a fifth of its sites isn't shown. Sites are grouped by the metals about the vacant site, the hydroxyl's O or the hydride, and for a level about the O that was taken out.", "film's_making": "The film is modelled by 8 cubic, periodic and stoichiometric cells of 180 atoms, with no surface and no hydrogen of their own. A learned potential cooled each from a melt, at 10 K/ps from 1,900 to 700 K, at no pressure. r²SCAN relaxed the cells to zero pressure, though a cube keeps a shear stress of about 1 GPa, and aged them: it put a vacancy (neutral, and +2) or a proton at each O, or a hydride beside each metal atom, relaxed, undid that and relaxed again, and kept any form that was over 0.04 eV lower with no O–O or metal–metal bond. A wider search can still find lower ones. A sputtered or ALD film isn't made so, and its structure may differ.", "known_errors": {"levels": "At 34 sites r²SCAN's search was repeated with twice the effort and another seed. Of their 60 forms, 49 kept their energy within 0.05 eV. Seven came out lower, by up to 0.4 eV (about 30% of r²SCAN's gap), and four higher, by up to 0.75. Forms in five compositions were relaxed again in cells eight times as large, in r²SCAN at the lower cutoff and with no new search. Some bare vacancies then gave their electrons to the band, and fell by 0.4 to 1.5 eV (30% of r²SCAN's gap or more), so the small cell can hold forms that a film wouldn't. They were all three neutral ones whose filled level lay within 0.3 eV of the conduction edge, three of 13 from there to 0.7, and seven of nine at +1 within 0.6, but none of 13 deeper forms. With electrons kept at the defect, 39 levels moved by 0.05 eV (root mean square; 4% of that gap), and 81 formation energies by 0.06, but 20 others, in which more than five atoms move over 0.5 Å, by 0.18 (15%). At the same structures, 16 r²SCAN levels differed in VASP by 0.04 eV, and 40 formation energies by 0.07 (root mean squares; 3 and 5% of the gap). From each method's conduction edge, 29 levels lay on average 0.57 eV higher in r²SCAN than in the RPA with G₀W₀'s edge, and 0.40 higher in HSE06 (19 and 14% of G₀W₀'s gap). DD-PBE0's and HISS's differed from the RPA's by 2 and 5% of it (root mean squares), though their gaps are 17% wider. Those tests were made before the hydroxyl was searched at −1. With about twice the starts its energy stayed within 0.05 eV at 17 of 24 sites, fell at six, by up to 0.3 eV (about 25% of r²SCAN's gap), and rose at one, by 0.4. A site then also starts from the whole cell's other minima, which lowered about one in eight, by a median of 0.3 eV and up to 1.2. Others may be missed by as much. In cells eight times as large, 20 forms with two electrons trapped beside one H were relaxed again too. Five of the nine whose filled level lay over r²SCAN's conduction edge or within 0.3 eV of it gave them to the band, but none of 11 deeper ones. With their electrons kept, their levels moved by 0.05 eV (root mean square; 3% of r²SCAN's gap). With the hydroxyl, 13 r²SCAN levels differed in VASP by 0.02 eV (2% of the gap), and 11 lay on average 0.57 eV over the RPA's, HSE06's 0.36 over, DD-PBE0's 0.04 under and HISS's 0.06 over (19, 12, 1 and 2% of G₀W₀'s gap). The correction for images puts its whole charge at the H, which by a model of two point charges lowers its level by about 0.02 eV.", "hops": "At 34 sites r²SCAN's search was repeated with twice the effort and another seed. Of their 50 lowest barriers, 37 stayed within 0.05 eV. The rest moved by a median of 24%, and three several-fold, mostly as the defect began in another form. At the full cutoff and with opposite finite differences, 12 hops' r²SCAN prefactors moved by 0.08 of a decade (root mean square; 20%), but the harmonic approximation itself wasn't tested. Converged again in cells eight times as large, in r²SCAN at the lower cutoff, 61 barriers moved by 0.10 eV (root mean square; 12% of their mean), and most where the defect rearranges the film widely. Nine more had saddles whose filled level lay over r²SCAN's conduction edge or within 0.3 eV of it, and at least four of those ionised. Even with their electrons kept at the defect, the nine fell by 25% on average (17% in HSE06 at those structures), and two by over 75%. At the same structures, 31 r²SCAN barriers differed in VASP by 0.05 eV (root mean square; 6%). Against the RPA at the same structures, 36 barriers of defects with H were on average 12% lower in r²SCAN, and 7 to 8% in HSE06 and DD-PBE0, while HISS's scattered by 12%. For 24 of bare vacancies, the root mean square difference was 5% in HSE06 and DD-PBE0, 10% in r²SCAN and 14% in HISS. "}, "lab_check": {"levels": "We found no measured thermodynamic level or formation energy of this defect in an amorphous film, so those and their trends with composition are unchecked. r²SCAN and HSE06 make H a shallow donor in crystalline ZnO, In₂O₃ and β-Ga₂O₃, as H or muonium is observed to be, while DD-PBE0 and HISS put its (+1/−1) level 0.3 eV under β-Ga₂O₃'s conduction edge. In dense amorphous InGaZnO₄ each method makes the lowest H⁺ stabler than the lowest H⁻ up to the conduction edge, in all eight cells, and in HSE06 no neutral atom was stable at any of 58 sites, as measured carriers and muons imply. A hydroxyl beside two trapped electrons, which was searched after that check, is stabler than the cell's lowest H⁺ at the edge in one of them in DD-PBE0 and HISS, and in none in r²SCAN or HSE06. With no bar set, H⁻'s filled level there (at the 50 or so sites where it stood out from the valence band) was on average 27% shallower in HSE06 than a measured state that grows with H but may be OH's, and 3 to 6% deeper in HISS and DD-PBE0. Five of hydrogen's harmonic wavenumbers in crystalline ZnO and In₂O₃ were 5.3% from measured ones in r²SCAN (root mean square, with the stretches' anharmonicity taken out), which just misses our bar of 5%. HSE06's gap of amorphous InGaZnO₄ is 21% under measured ones, and DD-PBE0's and HISS's are 8 to 9% over.", "hops": "We found no measurement of single hops in a film, or of H⁻'s, so only H⁺'s long-range diffusion was tested. For H⁺ in crystalline In₂O₃, HSE06's diffusivity at 450 °C was 6 times the measured one, within our bar of 30 times, but its activation energy was 44% (0.21 eV) too high, which misses our bar of 25%. In amorphous InGaZnO₄, HSE06's diffusivity (a geometric mean of eight cells) was off from four measured ones by a factor of 12 (from the logarithms' root mean square), within the bar of 30, being about 12 times too low at 100 °C and 19 times too high at 400. Its activation energy was 54% (0.44 eV) over the slope through those four, which misses the bar of 25%, and the other methods' were 46 to 68% over. The search was widened after the first comparison, in which HSE06 had a factor of 14 and 61%. The four are from one study, by way of a later paper's figure, of films rich in H whose ratio we took to be 1:1:1, and don't lie on one line: deuterium's slope up to 200 °C is 0.89 eV, and H's from 300 °C is 1.29. In crystalline ZnO, where we set no bar as measured slopes disagree, HSE06's diffusivity at 300 °C was about 85 times two measured ones, which traps may lower. Models of films' anneals and transistors' drift that were built on like calculations have missed their tests against measurements."}, "density_g/cm³": 6.02, "sites": "32 in 8 cells, each chosen at random, apart from its cell's others", "of_which_are_in_a_lower_form_of_their_cell,_to_which_the_defect_led,_and_needn't_be_typical": 1, "mean_gap_eV": {"r²SCAN": 1.61, "HSE06": 2.66, "DD-PBE0": 3.6, "HISS": 3.63, "HSE06, relaxed": 2.71}, "sites_that_trap_no_further_electrons_in_r²SCAN,_which_alone_searched_them": 0, "other_sites_by_their_stable_charge_at_the_conduction_edge,_before_any_hop": {"r²SCAN": {"+1": 32}, "HSE06": {"+1": 32}, "DD-PBE0": {"+1": 30, "−1": 2}, "HISS": {"+1": 31, "−1": 1}, "HSE06, relaxed": {"+1": 30}}, "sites_whose_lowest_way_out_found_in_r²SCAN_is_to_ionise,_by_charge": {"−1": 7}, "the level (+1/−1) from the conduction edge, in eV": {"sites": 30, "mean": {"r²SCAN": 0.9, "HSE06": 0.74, "DD-PBE0": 0.36, "HISS": 0.45, "HSE06, relaxed": 0.7}, "standard_deviation": {"r²SCAN": 0.18, "HSE06": 0.19, "DD-PBE0": 0.19, "HISS": 0.2, "HSE06, relaxed": 0.19}, "least": {"r²SCAN": 0.44, "HSE06": 0.27, "DD-PBE0": -0.11, "HISS": 0.0, "HSE06, relaxed": 0.24}, "most": {"r²SCAN": 1.19, "HSE06": 1.08, "DD-PBE0": 0.68, "HISS": 0.8, "HSE06, relaxed": 1.02}, "note": "At 9 of those 30 sites it rests on a form that is shallow in r²SCAN, with a filled level over the conduction edge or within 0.3 eV of it, and half or more of such forms ionised in a larger cell."}, "the level (+1/−1) from the conduction edge once each charge has made the most downhill of its lowest few hops, if any, in eV": {"sites": 30, "mean": {"r²SCAN": 0.9, "HSE06": 0.74, "DD-PBE0": 0.35, "HISS": 0.45, "HSE06, relaxed": 0.7}, "standard_deviation": {"r²SCAN": 0.17, "HSE06": 0.18, "DD-PBE0": 0.18, "HISS": 0.19, "HSE06, relaxed": 0.18}, "least": {"r²SCAN": 0.44, "HSE06": 0.27, "DD-PBE0": -0.11, "HISS": 0.0, "HSE06, relaxed": 0.24}, "most": {"r²SCAN": 1.16, "HSE06": 1.04, "DD-PBE0": 0.66, "HISS": 0.8, "HSE06, relaxed": 1.0}, "note": "At 9 of those 30 sites it rests on a form that is shallow in r²SCAN, with a filled level over the conduction edge or within 0.3 eV of it, and half or more of such forms ionised in a larger cell."}, "the formation energy at charge +1, in eV": {"sites": 32, "mean": {"r²SCAN": -0.91, "HSE06": -0.76, "DD-PBE0": -0.37, "HISS": -0.43, "HSE06, relaxed": -0.72}, "standard_deviation": {"r²SCAN": 0.24, "HSE06": 0.25, "DD-PBE0": 0.25, "HISS": 0.27, "HSE06, relaxed": 0.24}, "least": {"r²SCAN": -1.33, "HSE06": -1.18, "DD-PBE0": -0.8, "HISS": -0.89, "HSE06, relaxed": -1.15}, "most": {"r²SCAN": -0.4, "HSE06": -0.32, "DD-PBE0": 0.06, "HISS": 0.03, "HSE06, relaxed": -0.29}, "HSE06's_mean_by_the_metals": {"In2": "-0.93 at 5 sites", "In2Ga": "-0.82 at 10 sites", "In3": "-0.60 at 5 sites", "InGa": "-0.79 at 8 sites"}}, "the formation energy at charge −1, in eV": {"sites": 30, "mean": {"r²SCAN": 0.89, "HSE06": 0.72, "DD-PBE0": 0.34, "HISS": 0.48, "HSE06, relaxed": 0.68}, "standard_deviation": {"r²SCAN": 0.4, "HSE06": 0.4, "DD-PBE0": 0.4, "HISS": 0.38, "HSE06, relaxed": 0.4}, "least": {"r²SCAN": -0.46, "HSE06": -0.61, "DD-PBE0": -0.99, "HISS": -0.82, "HSE06, relaxed": -0.65}, "most": {"r²SCAN": 1.65, "HSE06": 1.36, "DD-PBE0": 0.98, "HISS": 1.11, "HSE06, relaxed": 1.32}, "note": "At 9 of those 30 sites it rests on a form that is shallow in r²SCAN, with a filled level over the conduction edge or within 0.3 eV of it, and half or more of such forms ionised in a larger cell."}, "the highest filled Kohn–Sham level with over 8% on H, where that is near or over the valence edge, at charge −1, from the conduction edge, in eV": {"sites": 27, "mean": {"r²SCAN": -1.3, "HSE06": -2.17, "DD-PBE0": -3.08, "HISS": -3.0, "HSE06, relaxed": -2.21}, "standard_deviation": {"r²SCAN": 0.2, "HSE06": 0.23, "DD-PBE0": 0.24, "HISS": 0.27, "HSE06, relaxed": 0.22}, "least": {"r²SCAN": -1.65, "HSE06": -2.56, "DD-PBE0": -3.47, "HISS": -3.45, "HSE06, relaxed": -2.59}, "most": {"r²SCAN": -0.88, "HSE06": -1.68, "DD-PBE0": -2.57, "HISS": -2.41, "HSE06, relaxed": -1.76}, "HSE06's_mean_by_the_metals": {"Ga2": "-2.28 at 3 sites", "In": "-1.94 at 3 sites", "In2": "-2.31 at 6 sites", "InGa": "-2.15 at 12 sites"}, "note": "It leaves out any site whose level is buried in the valence band in one of these methods, and so may be too shallow."}, "the trapped electrons' Kohn–Sham level, where it's the highest filled one, at charge −1, from the conduction edge, in eV": {"sites": 30, "mean": {"r²SCAN": -0.46, "HSE06": -1.02, "DD-PBE0": -1.86, "HISS": -1.54, "HSE06, relaxed": -1.14}, "standard_deviation": {"r²SCAN": 0.35, "HSE06": 0.43, "DD-PBE0": 0.45, "HISS": 0.51, "HSE06, relaxed": 0.37}, "least": {"r²SCAN": -1.16, "HSE06": -1.83, "DD-PBE0": -2.69, "HISS": -2.46, "HSE06, relaxed": -1.87}, "most": {"r²SCAN": 0.21, "HSE06": -0.18, "DD-PBE0": -0.94, "HISS": -0.48, "HSE06, relaxed": -0.46}, "note": "It leaves out any site whose level is buried in the valence band in one of these methods, and so may be too shallow. At 11 of those 30 sites it rests on a form that is shallow in r²SCAN, with a filled level over the conduction edge or within 0.3 eV of it, and half or more of such forms ionised in a larger cell."}, "the level (+1/−1) from the conduction edge with H⁻ alone at −1, in eV": {"sites": 32, "mean": {"r²SCAN": 1.11, "HSE06": 0.97, "DD-PBE0": 0.57, "HISS": 0.61, "HSE06, relaxed": 0.93}, "standard_deviation": {"r²SCAN": 0.16, "HSE06": 0.16, "DD-PBE0": 0.17, "HISS": 0.19, "HSE06, relaxed": 0.16}, "least": {"r²SCAN": 0.79, "HSE06": 0.67, "DD-PBE0": 0.26, "HISS": 0.18, "HSE06, relaxed": 0.65}, "most": {"r²SCAN": 1.43, "HSE06": 1.23, "DD-PBE0": 0.85, "HISS": 0.96, "HSE06, relaxed": 1.19}}, "the formation energy at charge −1 with H⁻ alone, in eV": {"sites": 32, "mean": {"r²SCAN": 1.31, "HSE06": 1.18, "DD-PBE0": 0.77, "HISS": 0.8, "HSE06, relaxed": 1.14}, "standard_deviation": {"r²SCAN": 0.25, "HSE06": 0.23, "DD-PBE0": 0.23, "HISS": 0.26, "HSE06, relaxed": 0.23}, "least": {"r²SCAN": 0.66, "HSE06": 0.58, "DD-PBE0": 0.19, "HISS": 0.3, "HSE06, relaxed": 0.54}, "most": {"r²SCAN": 1.99, "HSE06": 1.74, "DD-PBE0": 1.31, "HISS": 1.23, "HSE06, relaxed": 1.69}, "HSE06's_mean_by_the_metals": {"Ga2": "1.15 at 3 sites", "In": "1.20 at 4 sites", "In2": "1.03 at 7 sites", "InGa": "1.24 at 14 sites"}}, "the energy at charge −1 of the hydroxyl beside trapped electrons, over H⁻'s, in eV": {"sites": 30, "mean": {"r²SCAN": -0.39, "HSE06": -0.45, "DD-PBE0": -0.41, "HISS": -0.27, "HSE06, relaxed": -0.45}, "standard_deviation": {"r²SCAN": 0.37, "HSE06": 0.36, "DD-PBE0": 0.37, "HISS": 0.42, "HSE06, relaxed": 0.36}, "least": {"r²SCAN": -1.15, "HSE06": -1.19, "DD-PBE0": -1.18, "HISS": -1.12, "HSE06, relaxed": -1.19}, "most": {"r²SCAN": 0.19, "HSE06": 0.15, "DD-PBE0": 0.2, "HISS": 0.59, "HSE06, relaxed": 0.15}, "note": "At 11 of those 30 sites it rests on a form that is shallow in r²SCAN, with a filled level over the conduction edge or within 0.3 eV of it, and half or more of such forms ionised in a larger cell."}, "the barrier of the lowest hop found at charge +1 (the proton moves to another O), in eV": {"sites": 29, "mean": {"r²SCAN": 0.69, "HSE06": 0.72, "DD-PBE0": 0.74, "HISS": 0.81, "HSE06, relaxed": 0.72}, "standard_deviation": {"r²SCAN": 0.29, "HSE06": 0.3, "DD-PBE0": 0.3, "HISS": 0.32, "HSE06, relaxed": 0.29}, "least": {"r²SCAN": 0.28, "HSE06": 0.35, "DD-PBE0": 0.36, "HISS": 0.35, "HSE06, relaxed": 0.34}, "most": {"r²SCAN": 1.53, "HSE06": 1.58, "DD-PBE0": 1.61, "HISS": 1.77, "HSE06, relaxed": 1.56}, "HSE06's_mean_by_the_metals": {"In2": "0.85 at 5 sites", "In2Ga": "0.63 at 9 sites", "In3": "0.77 at 5 sites", "InGa": "0.77 at 6 sites"}}, "log10 of the rate per second of the lowest hop found at charge +1 (the proton moves to another O), at 100 °C": {"sites": 29, "mean": {"r²SCAN": 4.9, "HSE06": 4.5, "DD-PBE0": 4.3, "HISS": 3.3, "HSE06, relaxed": 4.5}, "standard_deviation": {"r²SCAN": 4.0, "HSE06": 3.9, "DD-PBE0": 3.9, "HISS": 4.1, "HSE06, relaxed": 3.9}}, "log10 of the rate per second of the lowest hop found at charge +1 (the proton moves to another O), at 250 °C": {"sites": 29, "mean": {"r²SCAN": 7.2, "HSE06": 6.9, "DD-PBE0": 6.7, "HISS": 6.0, "HSE06, relaxed": 6.9}, "standard_deviation": {"r²SCAN": 2.9, "HSE06": 2.8, "DD-PBE0": 2.8, "HISS": 2.9, "HSE06, relaxed": 2.8}}, "log10 of the rate per second of the lowest hop found at charge +1 (the proton moves to another O), at 400 °C": {"sites": 29, "mean": {"r²SCAN": 8.4, "HSE06": 8.2, "DD-PBE0": 8.1, "HISS": 7.5, "HSE06, relaxed": 8.2}, "standard_deviation": {"r²SCAN": 2.2, "HSE06": 2.2, "DD-PBE0": 2.2, "HISS": 2.2, "HSE06, relaxed": 2.1}}, "the barrier of the lowest hop found at charge −1 (H moves among the metals), in eV": {"sites": 28, "mean": {"r²SCAN": 0.81, "HSE06": 0.84, "DD-PBE0": 0.86, "HISS": 0.95, "HSE06, relaxed": 0.84}, "standard_deviation": {"r²SCAN": 0.27, "HSE06": 0.28, "DD-PBE0": 0.29, "HISS": 0.33, "HSE06, relaxed": 0.28}, "least": {"r²SCAN": 0.29, "HSE06": 0.28, "DD-PBE0": 0.25, "HISS": 0.12, "HSE06, relaxed": 0.29}, "most": {"r²SCAN": 1.42, "HSE06": 1.53, "DD-PBE0": 1.56, "HISS": 1.67, "HSE06, relaxed": 1.52}, "HSE06's_mean_by_the_metals": {"Ga2": "0.97 at 3 sites", "In": "0.83 at 3 sites", "In2": "1.03 at 5 sites", "InGa": "0.77 at 13 sites"}, "note": "In r²SCAN the defect would probably ionise first at 4 of them."}, "log10 of the rate per second of the lowest hop found at charge −1 (H moves among the metals), at 100 °C": {"sites": 27, "mean": {"r²SCAN": 2.7, "HSE06": 2.3, "DD-PBE0": 2.0, "HISS": 0.7, "HSE06, relaxed": 2.2}, "standard_deviation": {"r²SCAN": 3.8, "HSE06": 3.9, "DD-PBE0": 4.0, "HISS": 4.5, "HSE06, relaxed": 3.9}}, "log10 of the rate per second of the lowest hop found at charge −1 (H moves among the metals), at 250 °C": {"sites": 27, "mean": {"r²SCAN": 5.7, "HSE06": 5.4, "DD-PBE0": 5.2, "HISS": 4.2, "HSE06, relaxed": 5.4}, "standard_deviation": {"r²SCAN": 2.8, "HSE06": 2.8, "DD-PBE0": 2.9, "HISS": 3.2, "HSE06, relaxed": 2.8}}, "log10 of the rate per second of the lowest hop found at charge −1 (H moves among the metals), at 400 °C": {"sites": 27, "mean": {"r²SCAN": 7.4, "HSE06": 7.1, "DD-PBE0": 7.0, "HISS": 6.2, "HSE06, relaxed": 7.1}, "standard_deviation": {"r²SCAN": 2.2, "HSE06": 2.3, "DD-PBE0": 2.3, "HISS": 2.5, "HSE06, relaxed": 2.2}}, "the barrier of the lowest hop found at charge −1 (from H on metal to a hydroxyl), in eV": {"sites": 9, "mean": {"HSE06": 1.15, "DD-PBE0": 1.19, "HISS": 1.36, "HSE06, relaxed": 1.14}, "standard_deviation": {"HSE06": 0.43, "DD-PBE0": 0.43, "HISS": 0.47, "HSE06, relaxed": 0.43}, "least": {"HSE06": 0.35, "DD-PBE0": 0.38, "HISS": 0.5, "HSE06, relaxed": 0.36}, "most": {"HSE06": 1.64, "DD-PBE0": 1.69, "HISS": 1.91, "HSE06, relaxed": 1.64}, "note": "In r²SCAN the defect would probably ionise first at 2 of them, and the hop is shallow at 2 of them, where a larger cell would probably lower its barrier."}, "log10 of the rate per second of the lowest hop found at charge −1 (from H on metal to a hydroxyl), at 100 °C": {"sites": 9, "mean": {"HSE06": -1.0, "DD-PBE0": -1.5, "HISS": -3.9, "HSE06, relaxed": -0.9}, "standard_deviation": {"HSE06": 5.3, "DD-PBE0": 5.3, "HISS": 5.7, "HSE06, relaxed": 5.2}}, "log10 of the rate per second of the lowest hop found at charge −1 (from H on metal to a hydroxyl), at 250 °C": {"sites": 9, "mean": {"HSE06": 3.1, "DD-PBE0": 2.7, "HISS": 1.0, "HSE06, relaxed": 3.2}, "standard_deviation": {"HSE06": 3.7, "DD-PBE0": 3.7, "HISS": 4.0, "HSE06, relaxed": 3.6}}, "log10 of the rate per second of the lowest hop found at charge −1 (from H on metal to a hydroxyl), at 400 °C": {"sites": 9, "mean": {"HSE06": 5.4, "DD-PBE0": 5.1, "HISS": 3.8, "HSE06, relaxed": 5.5}, "standard_deviation": {"HSE06": 2.7, "DD-PBE0": 2.8, "HISS": 3.0, "HSE06, relaxed": 2.7}}}